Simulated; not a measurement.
{"step": "MoHCp(CO)* → MoCp(CO)* + H*", "abbreviations": {"Cp": "cyclopentadienyl, C5H5"}, "face": "Mo(110)", "about": "Part of a network of reactions for the thermal atomic layer deposition of Mo on itself. The slab was cut from the crystal at rev-vdW-DF2's lattice (a = 3.149 Å), and is 6.7 Å thick, with its lowest 50% of atoms held. In rev-vdW-DF2's tests of this slab with Cl, CO and an adatom, a finer k-mesh than the energies' moved an energy of adsorption by up to 0.03 eV (1.5%), a wider cell (where the site was the same) by 0.02 eV (0.8%), and more held layers by 0.02 eV (0.9%), where the percentages are of those energies' mean size. ", "method": "Plane-wave PAW DFT in our DFT code. rev-vdW-DF2 made the structures and vibrations, from starts that learned potentials proposed, and r²SCAN+rVV10, optB88-vdW and RPBE are single points on those structures. optB88-vdW is close kin to rev-vdW-DF2, so their agreement shows little, and RPBE has no dispersion, so it binds large fragments too weakly. A star marks what is adsorbed. Each fragment is alone in its cell on a clean face, where a film that grows is crowded and rough. Energies are electronic, with no zero-point energy unless they say so. The slab is Mo64, with its lowest 32 atoms held, in a cell of 1.12 nm² by 25 Å, with a dipole correction. Its k-mesh is 2×2 shifted for structures and 3×3 for energies, which are extrapolated from a Gaussian smearing of 0.2 eV. Each energy had a search for lower electronic states. rev-vdW-DF2's also tested for a magnet, and the other methods have spin only where it found one. Wavenumbers are with the slab held still, so by the reduced mass the stretch of a bond to one of its atoms is too low, by up to about half where that atom is much the lighter. Reactants and products are each at their lowest found, and apart, from runs that aren't among those timed here. Atoms count as bonded within 1.22 times the sum of their covalent radii plus 0.1 Å, and hollows of different stacking aren't told apart.", "search": "The learned potential PET-MAD began 18 scans and 40 guesses with the bonds half made, and refined the lowest, which it also tried at 24 other places. Another learned potential climbed from 32 copies of the lowest tops. DFT tried 4 of the lowest paths, and a lower one may exist. Moves between sites and conformers are taken to be faster than the step. One calculator jumped between all these structures, which is the likely cause of any warning on its trajectory's energy.", "known_errors": ["Against 15 barriers of small molecules on Ru, Rh, Ir and NiAl, derived from measurements (three are those of functionals that match molecular beams, one of them RPBE), the mean absolute error was 0.41 eV (46% of the mean size) in rev-vdW-DF2, 0.50 (55%) in r²SCAN+rVV10, 0.35 (39%) in optB88-vdW and 0.16 (18%) in RPBE. On average rev-vdW-DF2 put the 7 from the gas 0.56 eV (77%) too low, the 5 splittings on the surface 0.29 eV (31%) too low and the 3 recombinations 0.28 eV (22%) too high. In rev-vdW-DF2, 29 differences between them of over 0.2 eV (0.87 on average) were 58% off, and 86% had the right sign. So rev-vdW-DF2 missed our pass mark (0.2 eV and 25%, with differences under 50% off and 85% right in sign). RPBE met it. Trends between faces are barely tested. No measured case had a halogen, a precursor or a large ligand, or was on Mo or a silicide.", "In all 26 whole reactions that were checked against tabulated enthalpies (of metal halides, carbonyls and RuO₄), all four methods put the way from the gaseous precursor to the film too far uphill, by a mean 1.6 to 1.9 eV a molecule (47% to 57% of the mean size). Their spread doesn't show this error, and how it's shared among the steps is unknown.", "A random 162 steps were searched again on PET-MAD alone, about three times as hard and from another seed. In rev-vdW-DF2 its top was over 0.1 eV lower (about 14% of a typical barrier) in 24, and that much higher in 11. Only 10 of the lower ones were converged saddles that lead to the products, and those were at most 0.5 eV lower.", "As a test of the program alone, VASP made r²SCAN+rVV10 single points on the same structures for 1099 steps of smaller fragments without spin. Its barriers differed from our DFT code's by a mean 0.004 eV (0.6% of their mean size), and by at most 0.03."], "outcome": "The top is a saddle that was converged on DFT's forces, with a negative curvature along its mode. DFT relaxations from its two sides gave the structures before and after it. Those could stop at 0.05 eV/Å, so either may be a shelf and no true minimum.", "top_above_the_reactants_eV": {"rev-vdW-DF2": 0.4, "r²SCAN+rVV10": 0.41, "optB88-vdW": 0.4, "RPBE": 0.39, "range": "0.02 eV, 5% of their mean size (0.01 eV without RPBE)"}, "reaction_energy_eV": {"rev-vdW-DF2": 0.1, "r²SCAN+rVV10": 0.08, "optB88-vdW": 0.27, "RPBE": 0.7, "range": "0.62 eV, 216% of their mean size (0.19 eV without RPBE)", "signs": "agree"}, "rates": {"about": "By transition-state theory, at kT/h over the highest in free energy of the top and the two sides, with no tunnelling, diffusion or count of equivalent paths. Where two fragments meet, a constant is per site, and is to be multiplied by both coverages. The adsorbate's atoms vibrate harmonically on a rigid slab, with imaginary modes and those under 50 cm⁻¹ raised to that, which understates the entropy of what is loosely bound.", "°C": [200, 300, 400], "forward": {"rev-vdW-DF2_zero_point_change_to_the_top_eV": -0.04, "rev-vdW-DF2_prefactor_over_the_top_at_300_°C_per_s": "1.2e+13", "log10_rate_constant_per_s": {"rev-vdW-DF2": [9.3, 10.0, 10.5], "r²SCAN+rVV10": [9.1, 9.8, 10.4], "optB88-vdW": [9.3, 10.0, 10.5], "RPBE": [6.3, 7.4, 8.2], "range": [3.0, 2.6, 2.3], "range_without_RPBE": [0.2, 0.2, 0.1]}}, "backward": {"rev-vdW-DF2_zero_point_change_to_the_top_eV": 0.12, "rev-vdW-DF2_prefactor_over_the_top_at_300_°C_per_s": "1.1e+14", "log10_rate_constant_per_s": {"rev-vdW-DF2": [9.6, 10.4, 10.9], "r²SCAN+rVV10": [9.2, 10.1, 10.7], "optB88-vdW": [11.4, 11.9, 12.2], "RPBE": [13.0, 13.1, 13.1], "range": [3.8, 3.0, 2.4], "range_without_RPBE": [2.2, 1.8, 1.5]}}}, "in_rev-vdW-DF2": {"apart": {"MoHCp(CO)*": "Mo to 4 Mo; C to 3 Mo; O to 2 Mo; H to 2 Mo", "MoCp(CO)*": "Mo to 4 Mo; C to 3 Mo (×2); C to 1 Mo (×2); C to 2 Mo (×2); O to 1 Mo", "H*": "H to 3 Mo"}, "along_the_path": {"before": {"eV_against_the_top_on_the_structures_mesh": -0.38, "parting_Mo1–H14_Å": 1.9, "bonded": "Mo to 4 Mo; C to 3 Mo; O to 2 Mo; H to 2 Mo"}, "top": {"eV_against_the_top_on_the_structures_mesh": 0.0, "parting_Mo1–H14_Å": 3.04, "bonded": "Mo to 4 Mo; C to 3 Mo; O to 2 Mo; H to 2 Mo"}, "after": {"eV_against_the_top_on_the_structures_mesh": -0.3, "parting_Mo1–H14_Å": 3.61, "bonded": "Mo to 4 Mo; C to 3 Mo; O to 2 Mo; H to 3 Mo"}}, "at_the_top": {"bonds_to_the_slab_Å": {"Mo1–Mo(s)": [2.55, 2.6, 2.91, 3.18], "C12–Mo(s)": [2.19, 2.31, 2.36], "O13–Mo(s)": [2.15, 2.37], "H14–Mo(s)": [1.93, 1.94]}, "own_bonds_Å": {"Mo1–C2": 2.35, "Mo1–C4": 2.35, "C2–C4": 1.43, "Mo1–C6": 2.36, "C4–C6": 1.43, "Mo1–C8": 2.38, "C6–C8": 1.43, "Mo1–C10": 2.38, "C2–C10": 1.43, "C8–C10": 1.43, "Mo1–C12": 2.02, "C12–O13": 1.34}, "bader_charge_e": -1.29, "bader_charges_e": {"Mo1": 0.75, "C2": -0.14, "C4": -0.14, "C6": -0.12, "C8": -0.12, "C10": -0.14, "C12": -0.2, "O13": -1.09}, "work_function_eV": {"clean": 4.84, "with_it": 4.33}, "d_band_centre_of_the_bonded_atoms_when_clean_eV": -0.21, "largest_move_of_a_slab_atom_Å": 0.13, "wavenumbers_cm-1": "697i 35 40 58 115 127 150 198 304 312 315 327 357 427 476 581 583 775 781 795 815 821 866 876 967 994 997 1046 1047 1102 1106 1235 1244 1344 1345 1408 1412 3132 3137 3147 3148 3158", "structure_Å": "Mo1 0.00 0.00 2.05; C2 -1.53 0.16 3.84; H3 -2.42 0.78 3.74; C4 -0.25 0.59 4.31; H5 0.00 1.60 4.63; C6 0.63 -0.52 4.26; H7 1.68 -0.51 4.55; C8 -0.09 -1.64 3.77; H9 0.31 -2.64 3.61; C10 -1.43 -1.23 3.51; H11 -2.24 -1.86 3.15; C12 1.93 0.19 1.52; O13 3.25 0.15 1.79; H14 -1.09 2.68 1.12; Mo(s) -2.07 1.38 0.08; Mo(s) -1.18 -1.18 0.06; Mo(s) 0.66 1.50 0.09; Mo(s) 1.54 -1.29 -0.05; Mo(s) 3.33 1.43 0.07; Mo(s) 4.32 -1.15 0.12; Mo(s) -0.26 4.04 0.01"}}, "notes": ["In RPBE the top lies below the reactants or the products, so the barrier is only the rise to the higher of those."], "notes_on_the_results": {"doubts": ["MoCp(CO)* has a ring that lies on the slab, and holds its Mo by only one carbon, so it's well on the way to splitting."]}, "run_times": ["a search for a fragment's poses with the learned potential PET-MAD (78 atoms): 437 s on 16 vCPUs (AMD EPYC).", "a search for a step's saddles with the learned potential PET-MAD (78 atoms): 642 s on 16 vCPUs (AMD EPYC).", "rev-vdW-DF2 search for a saddle and its ends in our DFT code, with the learned potential PET-MAD choosing the steps, 2 runs (78 atoms): 475 to 1,860 s each on 16 vCPUs (AMD EPYC).", "rev-vdW-DF2 relaxation of a slab in our DFT code (64 atoms): 29 s on 16 vCPUs (AMD EPYC).", "rev-vdW-DF2 single point on a slab in our DFT code, with a search for lower electronic states, 3 runs (64 to 78 atoms): 20 to 342 s each on 16 vCPUs (AMD EPYC).", "r²SCAN+rVV10 single point on a slab in our DFT code, with a search for lower electronic states, 2 runs (64 to 78 atoms): 166 to 168 s each on 16 vCPUs (AMD EPYC).", "optB88-vdW single point on a slab in our DFT code, with a search for lower electronic states, 2 runs (64 to 78 atoms): 41 to 60 s each on 16 vCPUs (AMD EPYC).", "RPBE single point on a slab in our DFT code, with a search for lower electronic states, 2 runs (64 to 78 atoms): 42 to 45 s each on 16 vCPUs (AMD EPYC).", "searches for saddles and their ends with a learned potential, and not DFT (78 atoms): 9 s on one shared H100.", "rev-vdW-DF2 force constants of an adsorbate by finite differences in our DFT code, 3 runs (78 atoms): 348 to 969 s each on 16 vCPUs (AMD EPYC, Intel Xeon)."]}